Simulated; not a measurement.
{"formula": "AlGeSe", "space_group": "R-3m", "property": "electric field gradients and quadrupole couplings", "method": {"name": "r²SCAN+rVV10", "program": "dft", "known_error": "In our tests on 74 crystals, 83 quadrupole couplings of various elements lay typically 10% from the measured ones, and within 25% four times in five, though small ones can be far off."}, "notes": ["The gradients are for atoms at rest. Vzz is the tensor's principal value of largest size. A coupling is the size of eQVzz/h, for the isotope's tabulated quadrupole moment Q (Stone, IAEA, INDC(NDS)-0833, 2021)."], "caution": "The crystal's structure or ground state is in some doubt; see the notes after the results.", "values": {"sites": {"Al": {"Vzz_1e21_V_per_m2": -2.92, "asymmetry": 0.0, "Vzz_axis": "along c (towards a neighbouring Ge)", "isotope": "27Al", "quadrupole_coupling_size_MHz": 10.3, "highest_NQR_line_MHz": 3.1}, "Ge": {"Vzz_1e21_V_per_m2": -3.48, "asymmetry": 0.0, "isotope": "73Ge", "quadrupole_coupling_size_MHz": 16.5, "highest_NQR_line_MHz": 2.75}, "Se": {"Vzz_1e21_V_per_m2": -13.2, "asymmetry": 0.0}}}, "structure": {"cell": {"a": 3.859, "c": 33.795}, "sites": [["Al", "6c", 0, 0, 0.2522], ["Ge", "6c", 0, 0, 0.18], ["Se", "6c", 0, 0, 0.3827]], "relaxed_in": "r²SCAN+rVV10", "starting_structure": "a calculated one, made by putting other elements into a structure from the Materials Project or the Crystallography Open Database and relaxing it with the learned potential PET-OMat"}, "ground_state": {"method": "r²SCAN+rVV10", "program": "dft", "energy_above_hull_meV_per_atom": 12, "magnetic_order": "none"}, "notes_on_the_results": {"notes": ["By Löwdin's projections, Al's p orbital along the axis of Vzz holds 0.65 electrons, and the two across it 0.49 each on average. These counts move charge from anions to cations, so they compare only between sites with like neighbours, and to about 0.03 electron. In our tests an imbalance of under 0.2 electron followed the gradient poorly.", "The remaining notes are on the crystal's structure and ground state.", "At its size, the gap in r²SCAN+rVV10 is typically 20 to 40% too narrow, by our tests, and can be under half the real one."]}, "run_times": {"this_property": ["r²SCAN+rVV10 single point with electric field gradients (6 atoms, 338 k-points): 7 s on 4 vCPUs (AMD EPYC).", "r²SCAN+rVV10 single point (6 atoms, 338 k-points): 14 s on 4 vCPUs (AMD EPYC).", "Together these used 84 vCPU-seconds."]}}